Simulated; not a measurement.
{"formula": "C14H15BrClN3O3", "space_group": "P-1", "property": "orbital make-up of the electronic states", "method": {"name": "r²SCAN+rVV10, with Löwdin's projections of the states", "program": "our DFT code", "known_error": "In our tests on 61 crystals, our DFT code and VASP agreed within 0.05 eV on a centre and 1 point on a share nine times in ten, but another choice of orbitals often changes a share by 10 to 60% of itself, and typically moves a centre by 0.1 eV, or by 0.3 for an early metal's d and 0.7 for a metal's p."}, "notes": ["Our DFT code projects the states on free atoms' orbitals, made orthogonal by Löwdin's method, and our own script averages over energy, so counts and shares are approximate.", "A shell's centre is the mean energy of the middle 80% of its filled states, over all its element's atoms, and its marks are the means around their 10% and 90% points. Its count includes its share of the bonds, so a formally empty shell has one too.", "Energies are from the valence-band top, and states are counted down to −12 eV. A shell may have gaps between its marks, so its centre is a mean and needn't be a level. Weight in a distant band can pull a mark far out, and the centre too.", "The shares of the highest filled and the lowest empty state are means over any states that are degenerate with them. Those within 0.3 eV can differ, since a flatter band nearby can outweigh that state.", "The rest of the states lies in shells that aren't named, such as most elements' outer s, or in no orbital, as between the atoms.", "These states are calculated without spin–orbit coupling, which would split Br 4p."], "caution": "Some of these results are doubtful; see the notes after them.", "structure": {"cell": {"a": 8.746, "b": 9.828, "c": 10.236, "alpha": 115.74, "beta": 99.17, "gamma": 104.53}, "sites": [["C", "2i", 0.0138, 0.0826, 0.2401], ["C", "2i", 0.0586, 0.2845, 0.1635], ["C", "2i", 0.1137, 0.2305, 0.2575], ["C", "2i", 0.1365, 0.0069, 0.8706], ["C", "2i", 0.1773, 0.7584, 0.0445], ["C", "2i", 0.1956, 0.9492, 0.9663], ["C", "2i", 0.2109, 0.6041, 0.9547], ["C", "2i", 0.2182, 0.936, 0.4749], ["C", "2i", 0.2822, 0.8565, 0.5565], ["C", "2i", 0.3078, 0.6152, 0.8464], ["C", "2i", 0.362, 0.4713, 0.7724], ["C", "2i", 0.4195, 0.9106, 0.6727], ["C", "2i", 0.4453, 0.9328, 0.2491], ["C", "2i", 0.4679, 0.4945, 0.674], ["H", "2i", 0.0562, 0.0372, 0.313], ["H", "2i", 0.1281, 0.3955, 0.1687], ["H", "2i", 0.0909, 0.5035, 0.8913], ["H", "2i", 0.1096, 0.7492, 0.1234], ["H", "2i", 0.2333, 0.2996, 0.344], ["H", "2i", 0.2316, 0.6239, 0.7564], ["H", "2i", 0.2532, 0.3593, 0.7048], ["H", "2i", 0.2783, 0.5811, 0.0377], ["H", "2i", 0.3981, 0.5054, 0.5827], ["H", "2i", 0.4223, 0.1278, 0.5996], ["H", "2i", 0.4178, 0.7267, 0.9079], ["H", "2i", 0.4363, 0.8295, 0.7143], ["H", "2i", 0.4342, 0.4584, 0.8617], ["H", "2i", 0.424, 0.3935, 0.2568], ["H", "2i", 0.5114, 0.3943, 0.622], ["O", "2i", 0.0857, 0.8635, 0.3739], ["O", "2i", 0.3098, 0.0845, 0.5161], ["O", "2i", 0.4274, 0.8247, 0.2867], ["N", "2i", 0.0915, 0.8045, 0.9441], ["N", "2i", 0.3284, 0.9072, 0.1298], ["N", "2i", 0.3371, 0.0138, 0.074], ["Br", "2i", 0.1376, 0.64, 0.4756], ["Cl", "2i", 0.2597, 0.1893, 0.8975]], "relaxed_in": "r²SCAN+rVV10", "starting_structure": "a measured one from the Crystallography Open Database"}, "values": {"filled_shells": {"C 2p": {"electrons_per_atom": 2.5, "centre_eV": -5.91, "lower_mark_eV": -9.5, "upper_mark_eV": -2.8}, "H 1s": {"electrons_per_atom": 0.7, "centre_eV": -6.11, "lower_mark_eV": -10.3, "upper_mark_eV": -3.3}, "O 2p": {"electrons_per_atom": 4.6, "centre_eV": -4.72, "lower_mark_eV": -9.1, "upper_mark_eV": -2.1}, "N 2p": {"electrons_per_atom": 2.9, "centre_eV": -5.79, "lower_mark_eV": -9.9, "upper_mark_eV": -1.3}, "Br 4p": {"electrons_per_atom": 4.9, "centre_eV": -3.44, "lower_mark_eV": -6.4, "upper_mark_eV": -2.0}, "Cl 3p": {"electrons_per_atom": 5.0, "centre_eV": -4.38, "lower_mark_eV": -7.7, "upper_mark_eV": -2.5}}, "shares_within_0.3_eV_of_the_valence_band_top_percent": {"N 2p": 47, "C 2p": 36, "O 2p": 9, "Cl 3p": 3, "H 1s": 2, "Br 4p": 1, "the rest": 2}, "shares_within_0.3_eV_of_the_conduction_band_bottom_percent": {"C 2p": 64, "O 2p": 16, "N 2p": 12, "Br 4p": 3, "H 1s": 2, "the rest": 4}, "shares_of_the_highest_filled_state_percent": {"N 2p": 52, "C 2p": 33, "O 2p": 6, "Cl 3p": 3, "H 1s": 2, "Br 4p": 2, "the rest": 2}, "shares_of_the_lowest_empty_state_percent": {"C 2p": 65, "O 2p": 15, "N 2p": 12, "Br 4p": 3, "H 1s": 2, "the rest": 3}}, "ground_state": {"method": "r²SCAN+rVV10", "program": "our DFT code", "energy_above_hull_meV_per_atom": 312, "magnetic_order": "none"}, "notes_on_the_results": {"notes": ["What a shell has below the lowest energy that is counted, as in the 2s bands of N, O and F, is left out, so its count can be short. That limit may run through a band here, so the marks and centres of H 1s may depend on it.", "The remaining notes are on the crystal's structure and ground state.", "In our tests on crystals of molecules, so narrow a gap in r²SCAN+rVV10 was typically 25 to 40% narrower than HSE06's, which may itself be too narrow."]}, "run_times": {"this_property": ["Our DFT code, r²SCAN+rVV10 single point with density of states (74 atoms, 3×3×3 k-mesh, 7×7×7 k-mesh for the density of states): 2.3 min on 16 vCPUs (AMD EPYC)."]}}